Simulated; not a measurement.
{"material": "GaN with Li on 4.17% of the cation sites and P on 4.17% of the cation sites, stress-free", "series": ["GaN with 2 Li on cation sites and 2 X on cation sites, in a cell of 48 formula units, stress-free: the element X changes", "GaN with n Li on cation sites and n P on cation sites, in a cell of 48 formula units, stress-free: the number n changes"], "method": "Plane-wave PAW DFT in our DFT code, with static nuclei, in a neutral periodic cell of 48 formula units, Ga44Li2P2N48. Structures were searched with the learned potential PET-MAD, which also proposed the steps, and relaxed on r²SCAN+rVV10's forces at the k-point (¼, ¼, ¼). Values in r²SCAN, PBEsol and LDA are each relaxed again in that functional, on its own lattice, and HSE06's are single points on the r²SCAN+rVV10 structures. Energies, gaps and charges are taken on four k-points that include Γ, after a search for lower electronic states, which also tries spin in the main method, and in the others if the gap is narrow. A gap is between the last filled and the first empty level there, a defect's included. The smooth cutoff is centred at 570 eV, or 510 eV in HSE06. The cell's size and c/a are free, and it keeps its hexagonal shape. The cations are in one fixed quasi-random arrangement. Coordinations are Hoppe's effective ones, with their weighted bond lengths. The dopants' and vacancies' sites aren't searched again in the reversed state, so it can differ in energy. Uniform reversal is a climbing elastic band on which the columns of atoms along c are held in step. The atoms are otherwise free. A barrier is its top over the starting state. That top wasn't tested for a second unstable direction, so a lower way may lie beside it. The polarisation is half the charge that a reversal moves along c, by Berry phases. Those phases, and the images' and the reversed state's energies, are at (¼, ¼, ¼). The steepest slope is the field along c at which the band's own path would run downhill throughout. Nothing is relaxed in a field, so it only estimates the intrinsic coercive field. Real films switch by nuclei and moving walls, at lower fields. The free path holds no atoms, and its barrier depends on the cell's size. It was searched with PET-MAD, on which its way between the saddles rests. The other methods have only the saddle that is highest in the main one.", "known_errors": ["The checks against measurements give mean differences, for r²SCAN+rVV10 unless another method is named. Our marks were set beforehand. A value's is in brackets, and changes between compositions or stresses have to be within 50% of their size, with 80% going the right way.", "The polarisation, against the remanent one of AlScN, AlBN, AlYN, AlGdN, GaScN and ZnMgO films: 7% off on 15 values (mark 10%); the changes are 37% off; 6 of 6 go the right way. This met our marks.", "The steepest slope of a uniform reversal's energy against its polarisation, in stress-free cells, against alloy films' coercive fields: 4.0 times as large on 9 values (mark 50%). This missed our marks. In clamped AlScN it's 6 times. Films switch by nuclei and moving walls.", "That slope's relative changes, against those of coercive fields: the changes are 39% off; 12 of 14 go the right way. This met our marks.", "Barriers have no measured values. Other dopants weren't checked, nor the effects of vacancies.", "VASP's r²SCAN+rVV10 differs by 1% on 6 barriers (of 228 meV per formula unit on average).", "In undoped crystals, on 24 barriers (of 409 meV per formula unit on average), the differences from the RPA are 3% for r²SCAN+rVV10, 4% for r²SCAN, 8% for PBEsol, 4% for LDA and 2% for HSE06.", "The free path is searched twice, the second time harder, and the lower sound one is kept. ", "Our DFT code warns that the Berry phases' mesh is coarse, but 2×2×4 k-points changed 7 polarisations by 0.2% at most.", "Another quasi-random arrangement of the dopants changed 12 uniform barriers by 4% on average, and 19 meV per formula unit at most."], "starting_state": {"r²SCAN+rVV10": {"a_A": 3.165, "c_A": 5.156, "c_over_a": 1.629, "mean_u": 0.3767, "least_and_most_buckling_of_a_column_A": [0.56, 0.79], "volume_per_cation_site_A3": 22.37, "by_element": {"Ga": {"coordination": 3.9, "bond_A": 1.938, "bader_charge_e": 1.67}, "Li": {"coordination": 3.9, "bond_A": 2.017, "bader_charge_e": 0.87}, "P": {"coordination": 4.0, "bond_A": 1.687, "bader_charge_e": 3.46}, "N": {"coordination": 3.8, "bond_A": 1.917, "bader_charge_e": -1.71}}}, "gap_eV": {"r²SCAN+rVV10": 2.07, "HSE06": 2.98}}, "uniform_reversal": {"by the layered hexagonal structure": {"motion": "Each buckled layer flattens, and buckles the other way.", "barrier_meV_per_formula_unit": {"r²SCAN+rVV10": 458.8, "r²SCAN": 461.6, "PBEsol": 434.6, "LDA": 449.4, "HSE06": 461.7}, "polarisation_uC_per_cm2": {"r²SCAN+rVV10": 135.5, "r²SCAN": 134.8, "PBEsol": 135.1, "LDA": 137.9}, "steepest_slope_as_a_field_there_and_back_MV_per_cm": {"r²SCAN+rVV10": [38.0, 40.5], "r²SCAN": [36.8, 37.8], "PBEsol": [37.2, 39.5], "LDA": [39.0, 41.1]}, "reversed_state's_energy_meV_per_formula_unit": {"r²SCAN+rVV10": 2.2, "r²SCAN": 2.4, "PBEsol": 2.3, "LDA": 2.2}, "r²SCAN+rVV10": {"anions'_mean_travel_against_the_cations_A": 1.271, "effective_charge_of_an_anion_over_that_travel_e": -2.98, "images": {"charge_switched_uC_per_cm2": [0.0, 6.3, 17.1, 35.3, 61.5, 94.7, 135.1, 176.0, 211.3, 237.7, 254.8, 264.9, 270.9], "energy_meV_per_formula_unit": [0.0, 21.0, 78.3, 170.4, 293.0, 408.4, 459.4, 409.3, 290.9, 170.0, 81.2, 24.1, 2.2], "largest_force_left_eV_per_A": 0.07}}, "top": {"r²SCAN+rVV10": {"a_A": 3.28, "c_A": 4.715, "c_over_a": 1.437, "mean_u": 0.501, "least_and_most_buckling_of_a_column_A": [-0.02, 0.01], "volume_per_cation_site_A3": 21.97, "by_element": {"Ga": {"coordination": 3.6, "bond_A": 1.935, "bader_charge_e": 1.7}, "Li": {"coordination": 3.5, "bond_A": 1.993, "bader_charge_e": 0.87}, "P": {"coordination": 3.3, "bond_A": 1.669, "bader_charge_e": 3.29}, "N": {"coordination": 3.4, "bond_A": 1.911, "bader_charge_e": -1.73}}}, "gap_eV": {"r²SCAN+rVV10": 1.67, "HSE06": 2.51}}}}, "lowest_free_path_found": {"search": "PET-MAD relaxed 10 paths, towards 1 reversed state. The one that was kept, by its r²SCAN+rVV10 top, began as the route by the layered hexagonal structure, taken by single columns. It has 21 high summits in PET-MAD, of which r²SCAN+rVV10 refined 1.", "barrier_meV_per_formula_unit": {"r²SCAN+rVV10": 116.3, "r²SCAN": 110.6, "PBEsol": 109.4, "LDA": 116.6, "HSE06": 107.3}, "r²SCAN+rVV10": {"barrier_eV_per_cell": 5.58, "barrier_over_the_lowest_uniform_one": 0.25, "columns_at_the_top": {"under a fifth of the way": 7, "on their way": 1, "over four fifths of the way": 16}}, "top": {"r²SCAN+rVV10": {"a_A": 3.181, "c_A": 5.222, "c_over_a": 1.642, "mean_u": 0.5444, "least_and_most_buckling_of_a_column_A": [-0.81, 0.69], "volume_per_cation_site_A3": 22.89, "by_element": {"Ga": {"coordination": 3.9, "bond_A": 1.935, "bader_charge_e": 1.67}, "Li": {"coordination": 3.6, "bond_A": 1.991, "bader_charge_e": 0.87}, "P": {"coordination": 4.0, "bond_A": 1.686, "bader_charge_e": 3.46}, "N": {"coordination": 3.7, "bond_A": 1.912, "bader_charge_e": -1.71}}}, "gap_eV": {"r²SCAN+rVV10": 1.82, "HSE06": 2.73}}}, "changes": {"from": "GaN, stress-free", "the barrier to uniform reversal by the layered hexagonal structure, in meV per formula unit": {"r²SCAN+rVV10": -31.4, "r²SCAN": -33.8, "PBEsol": -33.5, "LDA": -37.6, "HSE06": -28.0, "methods_agree_on_the_sign": "yes"}, "the barrier on the lowest free path found, in meV per formula unit": {"r²SCAN+rVV10": -9.9, "r²SCAN": -9.4, "PBEsol": -9.1, "LDA": -10.0, "HSE06": -9.1, "methods_agree_on_the_sign": "yes"}, "the polarisation that reverses by the layered hexagonal structure, in μC/cm²": {"r²SCAN+rVV10": 1.3, "r²SCAN": 1.3, "PBEsol": 1.4, "LDA": 1.3, "methods_agree_on_the_sign": "yes"}}, "r²SCAN+rVV10_structure_at_the_top_by_the_layered_hexagonal_structure": {"cell_A": [[9.84, 0.0, 0.0], [0.0, 11.362, 0.0], [0.0, 0.0, 9.43]], "fractional_positions": {"Ga": "0.0036 0.9987 0.9762; 0.1712 0.2456 0.9699; 0.0004 0.1684 0.2206; 0.1742 0.4168 0.2093; 0.0003 0.0001 0.4620; 0.1716 0.2544 0.4670; 0.9999 0.1667 0.7170; 0.1619 0.4132 0.7270; 0.9991 0.4998 0.9737; 0.1652 0.7546 0.9742; 0.9994 0.6641 0.2223; 0.1734 0.9194 0.2424; 0.0024 0.4997 0.4628; 0.1674 0.7449 0.4633; 0.0016 0.6661 0.7156; 0.1685 0.9195 0.6949; 0.3337 0.0001 0.9734; 0.4967 0.2493 0.9453; 0.3407 0.1665 0.2431; 0.4957 0.4212 0.2029; 0.4967 0.2598 0.4931; 0.3333 0.1593 0.6962; 0.3383 0.4974 0.9313; 0.5034 0.7533 0.9569; 0.3375 0.6591 0.2058; 0.4985 0.9158 0.2405; 0.5008 0.7427 0.4791; 0.3291 0.6732 0.7314; 0.4962 0.9208 0.6965; 0.6627 0.9992 0.9737; 0.8324 0.2493 0.9738; 0.6609 0.1708 0.2195; 0.8284 0.4209 0.2216; 0.6644 0.0008 0.4644; 0.8314 0.2489 0.4636; 0.6664 0.1649 0.7178; 0.8362 0.4150 0.7158; 0.6658 0.4997 0.9393; 0.8321 0.7504 0.9649; 0.8284 0.9167 0.2200; 0.6588 0.4989 0.4975; 0.8320 0.7513 0.4745; 0.6699 0.6695 0.7166; 0.8346 0.9207 0.7185", "Li": "0.3343 0.9997 0.4650; 0.5023 0.4139 0.7399", "P": "0.3357 0.5015 0.5065; 0.6643 0.6624 0.2217", "N": "0.9998 0.9979 0.2234; 0.1688 0.2523 0.2281; 0.0008 0.1703 0.4639; 0.1891 0.4312 0.4783; 0.9997 0.0010 0.7159; 0.1663 0.2487 0.7100; 0.0014 0.1669 0.9748; 0.1682 0.4172 0.9573; 0.0035 0.4956 0.2273; 0.1736 0.7479 0.2269; 0.9959 0.6663 0.4556; 0.1637 0.9110 0.4680; 0.9993 0.5010 0.7105; 0.1633 0.7513 0.7119; 0.9995 0.6668 0.9834; 0.1657 0.9157 0.9708; 0.3364 0.0003 0.2053; 0.5021 0.2584 0.2259; 0.3357 0.1716 0.4687; 0.4787 0.4334 0.4690; 0.3325 0.9966 0.7351; 0.4989 0.2458 0.7145; 0.3347 0.1679 0.9722; 0.5011 0.4182 0.9719; 0.3326 0.5001 0.2331; 0.5177 0.7349 0.2235; 0.3352 0.6462 0.4752; 0.5025 0.9069 0.4626; 0.3270 0.5050 0.7054; 0.5016 0.7499 0.7139; 0.3341 0.6658 0.9605; 0.5012 0.9136 0.9763; 0.6640 0.0029 0.2242; 0.8304 0.2527 0.2154; 0.6638 0.1698 0.4725; 0.8283 0.4172 0.4614; 0.6670 0.9970 0.7150; 0.8341 0.2507 0.7231; 0.6650 0.1662 0.9658; 0.8315 0.4190 0.9769; 0.6632 0.5189 0.2224; 0.8094 0.7373 0.2185; 0.6689 0.6630 0.4571; 0.8323 0.9157 0.4589; 0.6735 0.5047 0.7178; 0.8359 0.7522 0.7215; 0.6658 0.6648 0.9825; 0.8330 0.9162 0.9807"}}, "run_times": ["one route's r²SCAN+rVV10 relaxations and elastic bands in our DFT code, with starts and steps from PET-MAD (96 atoms): 1,182 s on 8 vCPUs (AMD EPYC 9755).", "a search for paths with PET-MAD, and its r²SCAN+rVV10 saddles in our DFT code, 2 runs (96 atoms): 2,622 to 6,129 s each on 16 vCPUs (Intel Xeon 6975P-C).", "r²SCAN+rVV10 single points in our DFT code, with a search for lower electronic states and Bader charges (96 atoms): 622 s on 8 vCPUs (AMD EPYC 9755).", "the phases, bands and saddle relaxed again in r²SCAN, in our DFT code, with steps from PET-MAD (96 atoms): 1,054 s on 8 vCPUs (AMD EPYC 9755).", "r²SCAN single points in our DFT code, with a search for lower electronic states (96 atoms): 152 s on 8 vCPUs (AMD EPYC 9755).", "the phases, bands and saddle relaxed again in PBEsol, in our DFT code, with steps from PET-MAD (96 atoms): 930 s on 8 vCPUs (AMD EPYC 9755).", "PBEsol single points in our DFT code, with a search for lower electronic states (96 atoms): 199 s on 8 vCPUs (AMD EPYC 9755).", "the phases, bands and saddle relaxed again in LDA, in our DFT code, with steps from PET-MAD (96 atoms): 797 s on 8 vCPUs (AMD EPYC 9755).", "LDA single points in our DFT code, with a search for lower electronic states (96 atoms): 201 s on 8 vCPUs (AMD EPYC 9755).", "HSE06 single points in our DFT code, with a search for lower electronic states (96 atoms): 59 s on one H100.", "r²SCAN+rVV10 single points in our DFT code, with a search for lower electronic states and Berry phases (96 atoms): 262 s on 8 vCPUs (AMD EPYC 9755).", "r²SCAN single points in our DFT code, with a search for lower electronic states and Berry phases (96 atoms): 267 s on 8 vCPUs (AMD EPYC 9755).", "PBEsol single points in our DFT code, with a search for lower electronic states and Berry phases (96 atoms): 154 s on 8 vCPUs (AMD EPYC 9755).", "LDA single points in our DFT code, with a search for lower electronic states and Berry phases (96 atoms): 151 s on 8 vCPUs (AMD EPYC 9755)."]}